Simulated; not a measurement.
{"formula": "Rb6Au2BrCl3", "space_group": "C2/m", "property": "band gap", "method": {"name": "HSE06, without phonons or spin–orbit coupling, but for the values that name the coupling", "program": "dft", "known_error": "In our tests on 150 semiconductors to which it gave 1 to 4 eV, HSE06 missed the measured gap by 0.3 eV on average, and was up to about 1 eV too narrow in ionic ones."}, "notes": ["HSE06's band edges were sought on its k-mesh, at points where the ground state's bands lie at or near their edges, and where its own levels pointed to a narrower gap. So a place that symmetry doesn't fix is usually taken from those bands, and is only rough.", "The change that spin–orbit coupling makes to the gap is from HSE06 made self-consistent with it.", "Coordinates of k are in the reciprocal axes of the conventional cell."], "structure": {"cell": {"a": 20.713, "b": 4.707, "c": 9.527, "beta": 104.15}, "sites": [["Rb", "4i", 0.1627, 0, 0.5962], ["Rb", "4i", 0.1696, 0, 0.0796], ["Rb", "4i", 0.4979, 0, 0.2567], ["Au", "4i", 0.3314, 0, 0.6597], ["Br", "2a", 0, 0, 0], ["Cl", "2c", 0, 0, 0.5], ["Cl", "4i", 0.3338, 0, 0.1624]], "relaxed_in": "r²SCAN+rVV10", "starting_structure": "a calculated one from the Alexandria database"}, "values": {"band_gap_eV": 3.64, "gap_type": "indirect", "valence_top_at": "near k = (0.52, 0.43, 0.3)", "conduction_bottom_at": "zone-boundary point k = (1, 0, −0.5)", "least_direct_gap_eV": 3.88, "least_direct_gap_at": "zone-boundary point k = (1, 0, −0.5)", "band_gap_with_spin_orbit_eV": 3.61, "least_direct_gap_with_spin_orbit_eV": 3.82}, "ground_state": {"method": "r²SCAN+rVV10", "program": "dft", "energy_above_hull_meV_per_atom": 46, "band_gap_eV": 3.38, "band_gap_with_spin_orbit_eV": 3.32, "magnetic_order": "none"}, "run_times": {"this_property": ["HSE06 single point with band energies, 2 runs (12 atoms): 10 s (10 k-points, bands at 1 k-point) and 12 s (15 k-points, bands at 9 k-points) on 16 vCPUs.", "HSE06+SOC single point with band energies (12 atoms, 10 k-points, bands at 1 k-point): 57 s on 16 vCPUs (Intel Xeon).", "Together these used 21 vCPU-minutes."]}}